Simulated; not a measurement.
{"formula": "Zr6Pd5Pt", "space_group": "P-1", "property": "Bader charges", "method": {"name": "r²SCAN, with Bader's analysis of the density", "program": "our DFT code", "known_error": "In our tests on over 100 crystals, our DFT code's and VASP's mean charges of an element differed by 0.01 e in the median, and by about 0.3 e at most, in perchlorates, where our DFT code's match a calculation with all the electrons."}, "notes": ["Sites are numbered by element in the order of the structure's list, and are given only where an element's atoms differ by 0.05 e or more.", "A Bader charge is not an oxidation state: in a salt it's usually smaller, and in an alloy it also counts how the atoms share the space.", "Our own script averages the atoms' charges, and gives any maximum of the density on a bond between two like atoms of a non-metal or metalloid to those atoms.", "Electrons between the atoms, as in an electride, count as an atom's unless the density has a maximum there.", "The values leave out spin–orbit coupling."], "caution": "The crystal's structure or ground state is in some doubt; see the notes after the results.", "values": {"mean_charges_e": {"Zr": 1.49, "Pd": -1.42, "Pt": -1.86}, "charges_of_unlike_sites_e": {"Zr1": 1.25, "Zr2": 1.67, "Zr3": 1.55, "Pd1": -1.36, "Pd2": -1.4, "Pd3": -1.46}, "mean_basin_volumes_Å3": {"Zr": 14.7, "Pd": 22.0, "Pt": 25.2}}, "structure": {"cell": {"a": 4.744, "b": 6.996, "c": 7.879, "alpha": 116.28, "beta": 105.77, "gamma": 90.1}, "sites": [["Zr", "2i", 0.1792, 0.4298, 0.3584], ["Zr", "2i", 0.1976, 0.9074, 0.318], ["Zr", "2i", 0.4981, 0.7246, 0.9533], ["Pd", "1a", 0, 0, 0], ["Pd", "2i", 0.2836, 0.295, 0.672], ["Pd", "2i", 0.2856, 0.8805, 0.6776], ["Pt", "1c", 0, 0.5, 0]], "relaxed_in": "r²SCAN", "starting_structure": "a calculated one from the Alexandria database"}, "ground_state": {"method": "r²SCAN", "program": "our DFT code", "energy_above_hull_meV_per_atom": 77, "magnetic_order": "antiferromagnetic"}, "notes_on_the_results": {"notes": ["The remaining notes are on the crystal's structure and ground state.", "Only some starts reach its moments, and DFT often gives such a metal moments that the real one lacks, so this one's may not be real."]}, "run_times": {"this_property": ["Our DFT code, r²SCAN single point with Bader charges (24 atoms, 240 k-points, spin-polarised): 6.0 min on 16 vCPUs (Intel Xeon)."]}}